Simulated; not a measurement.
{"series": "The cleavage of D0a crystals on (0 1 0)", "what_changes": "the crystal", "about": "These values are gathered from the members' own records, and the series may have further members that aren't given here. A pair of members is compared in the methods that have both. The methods disagree on it if two put it in opposite orders, each by more than any stated margin, and it's otherwise too close to tell if one is within that margin. Signs are counted likewise. A percentage is null where the mean size is within the margin. Agreement between methods doesn't show that they're right.", "quantities": [{"quantity": "the lowest relaxed work of separation, in J/m²", "methods_and_checks": ["The work of separation is the energy to part the crystal at a cut, per unit area, and so is the sum of the two new faces' energies. The rigid one moves the two sides apart with no atom relaxed, and the traction is its slope with the opening. r²SCAN relaxed a member in VASP 6.6.1 (a patched build), and any other functional is a single point on its structures, strained to its own lattice but for HSE06 and r²SCAN+rVV10. The main method missed its check against published measurements, most of them taken from abstracts or at second hand: Griffith's toughness was off by 64% (1.3 MPa√m) at the median of 12 measured planes of metallic crystals, and too low in 9, as plastic flow adds to the real one, and the order was right in 60% of the pairs whose measurements differ by over 30%. The plane of lowest toughness was one that is seen to cleave most readily in 36 of 47 crystals."], "members": [{"member": "Cu3Ge", "r2SCAN": 2.23, "PBEsol": 2.41, "RPBE": 1.56, "r2SCAN+rVV10": 2.81}, {"member": "Cu3Sn", "r2SCAN": 2.09, "PBEsol": 2.29, "RPBE": 1.481, "r2SCAN+rVV10": 2.63}], "agreement": {"margin": 0.03, "all methods": {"on_each_member's_sign": {"agree": 2, "disagree": 0}, "on_each_pair's_order": {"agree": 1, "disagree": 0}}, "PBEsol against r2SCAN": {"on_each_member's_sign": {"agree": 2, "disagree": 0}, "on_each_pair's_order": {"agree": 1, "disagree": 0}, "mean_difference": 0.19, "mean_absolute_difference_as_percent_of_the_mean_size": 8.8, "mean_absolute_difference_in_changes_between_members_as_percent_of_their_mean_size": 14.3}, "RPBE against r2SCAN": {"on_each_member's_sign": {"agree": 2, "disagree": 0}, "on_each_pair's_order": {"agree": 1, "disagree": 0}, "mean_difference": -0.639, "mean_absolute_difference_as_percent_of_the_mean_size": 29.6, "mean_absolute_difference_in_changes_between_members_as_percent_of_their_mean_size": 43.6}, "r2SCAN+rVV10 against r2SCAN": {"on_each_member's_sign": {"agree": 2, "disagree": 0}, "on_each_pair's_order": {"agree": 1, "disagree": 0}, "mean_difference": 0.56, "mean_absolute_difference_as_percent_of_the_mean_size": 25.9, "mean_absolute_difference_in_changes_between_members_as_percent_of_their_mean_size": 28.6}}}, {"quantity": "the rigid work of separation, in J/m²", "methods_and_checks": ["The work of separation is the energy to part the crystal at a cut, per unit area, and so is the sum of the two new faces' energies. The rigid one moves the two sides apart with no atom relaxed, and the traction is its slope with the opening. r²SCAN relaxed a member in VASP 6.6.1 (a patched build), and any other functional is a single point on its structures, strained to its own lattice but for HSE06 and r²SCAN+rVV10. The main method missed its check against published measurements, most of them taken from abstracts or at second hand: Griffith's toughness was off by 64% (1.3 MPa√m) at the median of 12 measured planes of metallic crystals, and too low in 9, as plastic flow adds to the real one, and the order was right in 60% of the pairs whose measurements differ by over 30%. The plane of lowest toughness was one that is seen to cleave most readily in 36 of 47 crystals."], "members": [{"member": "Cu3Ge", "r2SCAN": 2.3, "PBEsol": 2.47, "RPBE": 1.607, "r2SCAN+rVV10": 2.87}, {"member": "Cu3Sn", "r2SCAN": 2.26, "PBEsol": 2.43, "RPBE": 1.602, "r2SCAN+rVV10": 2.79}], "agreement": {"margin": 0.03, "all methods": {"on_each_member's_sign": {"agree": 2, "disagree": 0}, "on_each_pair's_order": {"agree": 0, "disagree": 0, "too_close_to_tell": 1}}, "PBEsol against r2SCAN": {"on_each_member's_sign": {"agree": 2, "disagree": 0}, "on_each_pair's_order": {"agree": 1, "disagree": 0}, "mean_difference": 0.17, "mean_absolute_difference_as_percent_of_the_mean_size": 7.5, "mean_absolute_difference_in_changes_between_members_as_percent_of_their_mean_size": 0.0}, "RPBE against r2SCAN": {"on_each_member's_sign": {"agree": 2, "disagree": 0}, "on_each_pair's_order": {"agree": 0, "disagree": 0, "too_close_to_tell": 1}, "mean_difference": -0.675, "mean_absolute_difference_as_percent_of_the_mean_size": 29.6, "mean_absolute_difference_in_changes_between_members_as_percent_of_their_mean_size": 87.5}, "r2SCAN+rVV10 against r2SCAN": {"on_each_member's_sign": {"agree": 2, "disagree": 0}, "on_each_pair's_order": {"agree": 1, "disagree": 0}, "mean_difference": 0.55, "mean_absolute_difference_as_percent_of_the_mean_size": 24.1, "mean_absolute_difference_in_changes_between_members_as_percent_of_their_mean_size": 100.0}}}, {"quantity": "the peak of the rigid traction, in GPa", "methods_and_checks": ["The work of separation is the energy to part the crystal at a cut, per unit area, and so is the sum of the two new faces' energies. The rigid one moves the two sides apart with no atom relaxed, and the traction is its slope with the opening. r²SCAN relaxed a member in VASP 6.6.1 (a patched build), and any other functional is a single point on its structures, strained to its own lattice but for HSE06 and r²SCAN+rVV10. The main method missed its check against published measurements, most of them taken from abstracts or at second hand: Griffith's toughness was off by 64% (1.3 MPa√m) at the median of 12 measured planes of metallic crystals, and too low in 9, as plastic flow adds to the real one, and the order was right in 60% of the pairs whose measurements differ by over 30%. The plane of lowest toughness was one that is seen to cleave most readily in 36 of 47 crystals."], "members": [{"member": "Cu3Ge", "r2SCAN": 18.0, "PBEsol": 19.4, "RPBE": 14.2, "r2SCAN+rVV10": 19.7}, {"member": "Cu3Sn", "r2SCAN": 17.0, "PBEsol": 18.4, "RPBE": 13.2, "r2SCAN+rVV10": 18.5}], "agreement": {"margin": 0.3, "all methods": {"on_each_member's_sign": {"agree": 2, "disagree": 0}, "on_each_pair's_order": {"agree": 1, "disagree": 0}}, "PBEsol against r2SCAN": {"on_each_member's_sign": {"agree": 2, "disagree": 0}, "on_each_pair's_order": {"agree": 1, "disagree": 0}, "mean_difference": 1.4, "mean_absolute_difference_as_percent_of_the_mean_size": 8.0, "mean_absolute_difference_in_changes_between_members_as_percent_of_their_mean_size": 0.0}, "RPBE against r2SCAN": {"on_each_member's_sign": {"agree": 2, "disagree": 0}, "on_each_pair's_order": {"agree": 1, "disagree": 0}, "mean_difference": -3.8, "mean_absolute_difference_as_percent_of_the_mean_size": 21.7, "mean_absolute_difference_in_changes_between_members_as_percent_of_their_mean_size": 0.0}, "r2SCAN+rVV10 against r2SCAN": {"on_each_member's_sign": {"agree": 2, "disagree": 0}, "on_each_pair's_order": {"agree": 1, "disagree": 0}, "mean_difference": 1.6, "mean_absolute_difference_as_percent_of_the_mean_size": 9.1, "mean_absolute_difference_in_changes_between_members_as_percent_of_their_mean_size": 20.0}}}, {"quantity": "Griffith's toughness at its least, in MPa√m", "methods_and_checks": ["The work of separation is the energy to part the crystal at a cut, per unit area, and so is the sum of the two new faces' energies. The rigid one moves the two sides apart with no atom relaxed, and the traction is its slope with the opening. r²SCAN relaxed a member in VASP 6.6.1 (a patched build), and any other functional is a single point on its structures, strained to its own lattice but for HSE06 and r²SCAN+rVV10. The main method missed its check against published measurements, most of them taken from abstracts or at second hand: Griffith's toughness was off by 64% (1.3 MPa√m) at the median of 12 measured planes of metallic crystals, and too low in 9, as plastic flow adds to the real one, and the order was right in 60% of the pairs whose measurements differ by over 30%. The plane of lowest toughness was one that is seen to cleave most readily in 36 of 47 crystals."], "members": [{"member": "Cu3Ge", "r2SCAN": 0.6}, {"member": "Cu3Sn", "r2SCAN": 0.57}]}]}